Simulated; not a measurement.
{"formula": "Tb3In5S12", "space_group": "P2_1/m", "property": "band gap under pressure", "method": {"name": "r²SCAN, from cells of slightly less and more volume with the shape and atoms relaxed, at 0 K", "program": "our DFT code", "known_error": "In our tests of r²SCAN on nine mostly stiff crystals without moments, the gap's dE/d ln V was on average 1.0 eV from the measured one and its dE/dP 7 meV per GPa, though a soft crystal's error per GPa can be many times that; none of those tests used our PAW files with 4f in the core."}, "notes": ["The remaining notes are on the crystal's structure and ground state.", "Tb is calculated as trivalent, with its 4f electrons held in the core, so their moment and levels are left out. Its PAW file is pslibrary's, regenerated with an added f projector that was set by agreement with VASP.", "The gap in r²SCAN is typically 20 to 30% too narrow, by our tests."], "caution": "Some of these results are doubtful; see the notes after them.", "values": {"gap_slope_with_pressure_meV_per_GPa": null, "gap_slope_with_log_volume_eV": null, "least_direct_gap_slope_with_log_volume_eV": null, "hydrostatic_bulk_modulus_GPa": 63.2}, "structure": {"cell": {"a": 10.963, "b": 3.893, "c": 21.336, "beta": 96.05}, "sites": [["Tb", "2e", 0.0288, 0.25, 0.412], ["Tb", "2e", 0.7131, 0.25, 0.7148], ["Tb", "2e", 0.914, 0.25, 0.2348], ["In", "2e", 0.2399, 0.25, 0.9413], ["In", "2e", 0.3512, 0.25, 0.6667], ["In", "2e", 0.5443, 0.25, 0.1744], ["In", "2e", 0.6506, 0.25, 0.527], ["In", "2e", 0.8339, 0.25, 0.8859], ["S", "2e", 0.0603, 0.25, 0.8596], ["S", "2e", 0.1354, 0.25, 0.038], ["S", "2e", 0.1643, 0.25, 0.2103], ["S", "2e", 0.2789, 0.25, 0.3876], ["S", "2e", 0.2919, 0.25, 0.7828], ["S", "2e", 0.4215, 0.25, 0.5526], ["S", "2e", 0.4866, 0.25, 0.2901], ["S", "2e", 0.6074, 0.25, 0.8422], ["S", "2e", 0.6205, 0.25, 0.0623], ["S", "2e", 0.7979, 0.25, 0.349], ["S", "2e", 0.8752, 0.25, 0.5085], ["S", "2e", 0.9635, 0.25, 0.6843]], "relaxed_in": "r²SCAN", "starting_structure": "a measured one from the Crystallography Open Database"}, "ground_state": {"method": "r²SCAN", "program": "our DFT code", "energy_above_hull_meV_per_atom": 6, "band_gap_eV": 1.92, "magnetic_order_without_4f_moments": "none"}, "notes_on_the_results": {"notes": ["With 2% less and more volume (steps of 0.02 in ln V), and the shape and atoms relaxed, the pressure changes by +1.33 and −1.20 GPa, which is a bulk modulus of 63.2 GPa. Each 1% of volume changes a by 0.22%, b by 0.32% and c by 0.43%, and the angles too.", "The r²SCAN gap changes by +18 meV when squeezed and by −73 meV when stretched. Those make no single slope. The squeezed side alone gives a dE/d ln V of −0.91 eV and the stretched side −3.65, and neither counts as a result.", "The least direct gap changes by +20 meV when squeezed and by −90 meV when stretched. Those make no single slope. The squeezed side alone gives a dE/d ln V of −1.00 eV and the stretched side −4.52, and neither counts as a result."]}, "run_times": {"this_property": ["Our DFT code, r²SCAN relaxation in a fixed cell, 7 runs (40 atoms, 48 k-points): from 68 s (3 steps) to 6.0 min (6 steps) on 16 vCPUs (Intel Xeon), summing to 17 min.", "Our DFT code, r²SCAN single point with band energies, 3 runs (40 atoms): from 23 s (12 k-points, bands at 28 k-points) to 37 s (12 k-points, bands at 27 k-points) on 16 vCPUs (Intel Xeon), summing to 83 s.", "Together these used 4.9 vCPU-hours."]}}